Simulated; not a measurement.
{"formula": "SbKr3F11", "space_group": "P-1", "property": "Bader charges", "method": {"name": "r²SCAN+rVV10, with Bader's analysis of the density", "program": "our DFT code", "known_error": "In our tests on over 100 crystals, our DFT code's and VASP's mean charges of an element differed by 0.01 e in the median, and by about 0.3 e at most, in perchlorates, where our DFT code's match a calculation with all the electrons."}, "notes": ["Sites are numbered by element in the order of the structure's list, and are given only where an element's atoms differ by 0.05 e or more.", "A Bader charge is not an oxidation state: in a salt it's usually smaller, and in an alloy it also counts how the atoms share the space.", "Our own script averages the atoms' charges, and gives any maximum of the density on a bond between two like atoms of a non-metal or metalloid to those atoms.", "The values leave out spin–orbit coupling.", "The remaining notes are on the crystal's structure and ground state.", "In a crystal of molecules, the gap in r²SCAN+rVV10 was typically 35 to 45% narrower than by G₀W₀ in our tests."], "structure": {"cell": {"a": 7.833, "b": 8.415, "c": 8.841, "alpha": 68.96, "beta": 64.07, "gamma": 83.02}, "sites": [["Sb", "2i", 0.2115, 0.3235, 0.2155], ["Kr", "2i", 0.1912, 0.3264, 0.7261], ["Kr", "2i", 0.2728, 0.8375, 0.2227], ["Kr", "2i", 0.3048, 0.8533, 0.712], ["F", "2i", 0.0142, 0.1969, 0.6888], ["F", "2i", 0.0474, 0.681, 0.6212], ["F", "2i", 0.1355, 0.2008, 0.1104], ["F", "2i", 0.1709, 0.532, 0.0604], ["F", "2i", 0.1728, 0.9224, 0.9152], ["F", "2i", 0.2452, 0.1141, 0.376], ["F", "2i", 0.2802, 0.444, 0.3265], ["F", "2i", 0.3633, 0.4399, 0.7397], ["F", "2i", 0.4408, 0.791, 0.5047], ["F", "2i", 0.4667, 0.3199, 0.0532], ["F", "2i", 0.4787, 0.1091, 0.8508]], "relaxed_in": "r²SCAN+rVV10", "starting_structure": "a measured one from the Crystallography Open Database"}, "values": {"mean_charges_e": {"Sb": 3.39, "Kr": 1.03, "F": -0.59}, "charges_of_unlike_sites_e": {"Kr1": 1.04, "Kr2": 1.05, "Kr3": 0.99, "F1": -0.45, "F2": -0.73, "F3": -0.72, "F4": -0.72, "F5": -0.48, "F6": -0.72, "F7": -0.72, "F8": -0.35, "F9": -0.49, "F10": -0.72, "F11": -0.37}, "mean_basin_volumes_Å3": {"Sb": 8.1, "Kr": 22.8, "F": 15.1}}, "ground_state": {"method": "r²SCAN+rVV10", "program": "our DFT code", "energy_above_hull_meV_per_atom": 0, "magnetic_order": "none"}, "notes_on_the_results": {"notes": ["The remaining notes are on the crystal's structure and ground state.", "Its volume ends 5% smaller than in the measured structure from which it began. The calculation leaves out thermal and zero-point expansion."]}, "run_times": {"this_property": ["Our DFT code, r²SCAN+rVV10 single point with Bader charges (30 atoms, 100 k-points): 33 s on 16 vCPUs (AMD EPYC)."]}}